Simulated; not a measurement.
{"formula": "Cs2Ag2TiS4", "space_group": "P4_2/mcm", "property": "the gap and the moments in a hybrid functional", "method": {"name": "a hybrid functional, starting from the crystal as relaxed in r²SCAN+rVV10", "program": "dft", "settings": {"hybrid": "B3LYP"}, "run_in": "B3LYP", "as_run": ["The DFT code calculated the crystal as relaxed in r²SCAN+rVV10, with no atom moved, in B3LYP, which has 20% exact exchange at every range, with parameters fitted to molecules."], "in_general": "Bands and any moments are made self-consistent in the hybrid from the ground state's magnetic order, with atoms held and without spin–orbit coupling. The less a crystal screens, the more exact exchange it needs. In our tests against 125 nonmagnetic solids' measured gaps, HSE06 was mostly nearer where PBE0 gave under 5 eV, which averaged 0.5 too wide. PBE0 was nearer above. Beyond 6.5 eV both fell short. The DFT code gives the levels and the moments, and our own scripts find the band edges among them."}, "notes": ["The DFT code calculated the crystal as relaxed in r²SCAN+rVV10, with no atom moved, in B3LYP, which has 20% exact exchange at every range, with parameters fitted to molecules."], "structure": {"cell": {"a": 6.005, "c": 13.597}, "sites": [["Cs", "4i", 0.2714, 0.2714, 0], ["Ag", "4e", 0, 0.5, 0.25], ["Ti", "2b", 0, 0, 0.25], ["S", "8o", 0.2158, 0.2158, 0.3513]], "relaxed_in": "r²SCAN+rVV10", "starting_structure": "a measured one from the Crystallography Open Database"}, "values": {"band_gap_by_B3LYP_in_eV": 2.8}, "notes_on_the_results": {"notes": ["Band gap (B3LYP): 2.80 eV, indirect, from M to Γ. The least direct gap is 3.23 eV, at M. r²SCAN+rVV10's own gap is 1.75 eV, and its least direct gap is 2.08 eV."]}, "run_times": {"this_calculation": ["B3LYP single point with band energies (18 atoms, 18 k-points, bands at 4 k-points): 1.8 min on 16 vCPUs (Intel Xeon)."]}}